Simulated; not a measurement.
{"formula": "Li3BiBr6", "space_group": "C2", "property": "refractive index and optical absorption", "method": {"name": "r²SCAN+rVV10 by independent particles, moved to HSE06's gap, without excitons, local fields, phonons or spin–orbit coupling", "program": "dft", "known_error": "In our tests on 54 crystals with direct gaps over 1.2 eV, it missed the refractive index measured below the gap by 3% on average, while Abbe numbers were about a quarter too high, and absorption near the edge was often only half the measured."}, "notes": ["If p, d or f levels of Bi form a band edge, spin–orbit coupling mixes them, which can shrink the spread between polarisations.", "The onsets share the error of HSE06's gap. In our tests on 56 compounds of Tl, Pb or Bi, HSE06 without spin–orbit coupling missed the measured gap by 0.5 eV on average, and was usually too wide.", "Coordinates of k are in the reciprocal axes of the conventional cell.", "The remaining notes are on the crystal's structure and ground state.", "Without spin–orbit coupling, the gap in r²SCAN+rVV10 of a compound of Pb, Bi or Po can be far wider than the real one, as it is in PbTe and Bi₂Te₃.", "With spin–orbit coupling a gap in r²SCAN+rVV10 is usually too narrow, so it needn't be nearer the real one than the gap without."], "caution": "Some of these results are doubtful; see the notes after them.", "structure": {"cell": {"a": 6.862, "b": 11.952, "c": 6.796, "beta": 110.05}, "sites": [["Li", "2a", 0, 0, 0], ["Li", "2a", 0, 0.3388, 0], ["Li", "2b", 0, 0.508, 0.5], ["Bi", "2a", 0, 0.6686, 0], ["Br", "4c", 0.246, 0.498, 0.2563], ["Br", "4c", 0.2392, 0.1628, 0.2496], ["Br", "4c", 0.2406, 0.3456, 0.7597]], "relaxed_in": "r²SCAN+rVV10", "starting_structure": "a calculated one, made by putting other elements into a structure from the Materials Project or the Crystallography Open Database and relaxing it with the learned potential PET-OMat"}, "values": {"refractive_index_at_long_wavelengths": 2.07, "electronic_permittivity": 4.3, "refractive_index_at_589_nm": 2.16, "refractive_index_at_589_nm_by_polarisation": {"nearly perpendicular to the ab plane": 2.13, "at 4° from a": 2.17, "along b": 2.19}, "birefringence_at_long_wavelengths": 0.047, "birefringence_at_589_nm": 0.054, "abbe_number": 16, "onset_of_direct_absorption_at_1_per_μm_eV": 4.18, "onset_above_band_gap_eV": 0.1, "onset_of_direct_absorption_at_10_per_μm_eV": 4.42, "direct_absorption_at_589_nm_per_μm": 0, "efficiency_of_an_ideal_solar_cell_0.5_μm_thick_by_direct_absorption_percent": 0.0}, "ground_state": {"method": "r²SCAN+rVV10", "program": "dft", "energy_above_hull_meV_per_atom": 5, "magnetic_order": "none"}, "notes_on_the_results": {"notes": ["Every transition is moved up by 0.46 eV, which makes the least direct gap 4.18 eV, as in HSE06. The band gap in HSE06 is 4.08 eV, and without phonons nothing is absorbed between the two.", "The transition across r²SCAN+rVV10's least direct gap, at a point near k = (0.13, 0, 0.24), is allowed: its Kane energy 2|p|²/m is 1.12 eV, as a mean over polarisations.", "Some polarisation reaches 1 per μm at 4.18 eV, and at 4.42 eV all of them do, a spread of 0.24 eV. The first polarisation lies at 43° from c and the last along b, 90° apart.", "Up to 11 eV, the mean ε₂, smoothed by 0.1 eV, has peaks of 9.1 at 4.9 eV, 8.1 at 5.5 eV and 6.1 at 9.5 eV.", "Spin–orbit coupling, which is left out, narrows the least direct gap by 0.97 eV, and may move the onsets by as much. A solar cell's efficiency could be far from this one."]}, "run_times": {"this_property": ["HSE06 single point with band energies (10 atoms, 3×3×3 k-mesh, bands at 8 k-points): 9 s on 16 vCPUs (AMD EPYC).", "r²SCAN+rVV10 single point with independent-particle optics (10 atoms, 4×4×4 k-mesh, 81 bands, k·p interpolation between the k-points): 78 s on 4 vCPUs (Intel Xeon).", "r²SCAN+rVV10 single point with independent-particle optics (10 atoms, 4×4×4 k-mesh, 1 k-point for the optics, 24 empty bands): 51 s on 4 vCPUs (Intel Xeon).", "Together these used 11 vCPU-minutes."]}}